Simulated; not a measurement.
{"formula": "SrClF", "space_group": "P4/nmm", "property": "point defect", "of": {"defect": "F vacancy"}, "method": {"name": "HSE06 supercell at one k-point, with the atoms held where r²SCAN left them after a search in PBEsol, and corrected for its size", "program": "VASP 6.6.1, with our DFT code for the band gap and the permittivities, and pydefect 0.10.1 for the correction", "known_error": "Seven anion vacancies' levels were 0.5 eV from measured ones on average."}, "notes": ["Charges from +1 to −1 were calculated, in a supercell of 48 atoms whose images lie 10.8 Å apart. There, at one mean-value k-point, away from Γ, VASP relaxed six defect structures with PBEsol, and then, with r²SCAN, the best at each charge that the defect held. A relaxation stops, often at its first step in the second functional, once it is predicted to gain under 4 meV more in the first or 8 meV in the second, and that gain is counted. One that runs out of steps may have up to 50 meV left. The size correction (after Kumagai and Oba) uses a static permittivity of 8.1.", "The remaining notes are on the crystal's structure and ground state.", "The gap of a halide in r²SCAN is typically 25 to 35% too narrow, by our tests."], "caution": "Some of these results are doubtful; see the notes after them.", "structure": {"origin_choice": 2, "cell": {"a": 4.124, "c": 6.98}, "sites": [["Sr", "2c", 0.25, 0.25, 0.2002], ["Cl", "2c", 0.25, 0.25, 0.6453], ["F", "2a", 0.75, 0.25, 0]], "relaxed_in": "r²SCAN", "starting_structure": "a measured one from the Crystallography Open Database"}, "values": {"host_band_gap_eV": 7.37, "stable_charges": [1, 0, -1], "transition_levels": [{"charges": "+1/0", "above_valence_band_eV": 5.44, "below_conduction_band_eV": 1.93}, {"charges": "0/-1", "above_valence_band_eV": 6.85, "below_conduction_band_eV": 0.52}]}, "ground_state": {"method": "r²SCAN", "program": "our DFT code", "energy_above_hull_meV_per_atom": 0, "magnetic_order": "none"}, "notes_on_the_results": {"notes": ["VASP then ran HSE06 on three of the defect's structures and on the perfect cell, with the atoms held. Those are the states that were stable in r²SCAN or might become so, and the hybrid hasn't tested any other charge. The valence-band top is the perfect cell's highest level, moved by r²SCAN's step from its k-point to the true top, and the gap of 7.4 eV is HSE06's by our DFT code.", "As the Fermi level rises through the gap, the defect's charge goes from +1 to 0, then −1. (+1/0) lies 5.44 eV above the valence-band top and 1.93 eV below the conduction-band bottom. (0/−1) lies 6.85 eV above the valence-band top and 0.52 eV below the conduction-band bottom.", "Counting from the valence-band top, the study from r²SCAN's energies, in the same gap, has (+1/0) at 5.35 eV; (0/−1) at 6.91 eV.", "At a charge of +1, its 4 nearest Sr (at first 2.49 Å away) move about 0.2 Å outwards, and its 4 nearest F (at first 2.92 Å away) move about 0.1 Å inwards. At a charge of 0, with one unpaired electron and 78% of the atoms' spin on four Sr, its 4 nearest Sr (at first 2.49 Å away) move by under 0.05 Å on average, and its 4 nearest F (at first 2.92 Å away) move by under 0.05 Å on average. At a charge of −1, its 4 nearest Sr (at first 2.49 Å away) move about 0.1 Å inwards, and its 4 nearest F (at first 2.92 Å away) move about 0.05 Å outwards.", "HSE06 often makes so wide a gap too narrow, by a few tenths of an eV or, in the widest, by over 2 eV, so levels may lie further from one edge or both than is given, and one just inside the true gap may be missed."]}, "run_times": {"this_property": ["Our DFT code, r²SCAN single point (6 atoms, 72 k-points): 8 s on 4 vCPUs (Intel Xeon).", "Our DFT code, HSE06 single point (6 atoms, 75 k-points): 8 s on 16 vCPUs (Intel Xeon).", "Our DFT code, r²SCAN single point with band energies (6 atoms, 245 k-points, bands at 4 k-points): 9 s on 4 vCPUs (Intel Xeon).", "Our DFT code, r²SCAN DFPT Γ-point phonons, permittivity and Born charges with their ground state (6 atoms, 72 k-points, further k-points of its own for the field's response): 15 s on 4 vCPUs (AMD EPYC).", "pydefect, finite-size charge corrections, 7 runs: 2 s each on 4 vCPUs (AMD EPYC), summing to 14 s.", "Its runs, timed or not, include those on the perfect crystal, and the semilocal search for the defect's structures."]}}